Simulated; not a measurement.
{"formula": "Li2RhIn", "space_group": "F-43m", "property": "shifts of the vibrations at Γ with pressure", "method": {"name": "harmonic modes at Γ, from force constants by perturbation theory in r²SCAN, in cells with 2% less and more volume, with the shape and atoms relaxed", "program": "The DFT code, with our own scripts for the modes and their slopes", "known_error": "In our only test on a metal, Sb, the slope was nearly twice the measured one, while in 14 insulators without moments, half of 62 measured slopes, all under 10 cm⁻¹ per GPa, were met within 0.4."}, "notes": ["A Grüneisen parameter is −d ln ν/d ln V, and a slope is that times the frequency over the bulk modulus, both at zero pressure and 0 K.", "In our tests, two codes' Grüneisen parameters differed by up to 0.15 for lines above 170 cm⁻¹, and mostly by up to 0.4 for those from 90 to 150, and none under 90 was compared. For a line near 90 cm⁻¹ that pressure softens fast, they were −5.9 and −4.4.", "In our tests on 20 non-magnetic metals in r²SCAN, 1.5 times the k-points along each axis changed the highest line's Grüneisen parameter by 3% or less in 18, and by 10 and 14% in the other two.", "The k-points can move a metal's low modes far: in our tests a denser mesh raised one by half in one metal, and made a large imaginary one real in another."], "caution": "Some of these results are doubtful; see the notes after them.", "structure": {"cell": {"a": 6.263}, "sites": [["Li", "4a", 0, 0, 0], ["Li", "4c", 0.25, 0.25, 0.25], ["Rh", "4b", 0.5, 0.5, 0.5], ["In", "4d", 0.75, 0.75, 0.75]], "relaxed_in": "r²SCAN", "starting_structure": "a calculated one from the Materials Project"}, "values": {"highest_mode_slope_cm-1_per_GPa": 6.0, "highest_mode_gruneisen_parameter": 1.22, "least_gruneisen_parameter_of_modes_from_50_cm-1": 1.22, "modes": [{"frequency_cm-1": 160, "symmetry": "T2", "allowed_in": "Raman and infrared", "gruneisen_parameter": 2.4, "slope_cm-1_per_GPa": 4.9, "kinetic_energy_and_motion": "Rh 55%, In 42%"}, {"frequency_cm-1": 294, "symmetry": "T2", "allowed_in": "Raman and infrared", "gruneisen_parameter": 1.61, "slope_cm-1_per_GPa": 6.1, "kinetic_energy_and_motion": "Li 92%"}, {"frequency_cm-1": 386, "symmetry": "T2", "allowed_in": "Raman and infrared", "gruneisen_parameter": 1.22, "slope_cm-1_per_GPa": 6.0, "kinetic_energy_and_motion": "Li 99%"}], "bulk_modulus_GPa": 78}, "ground_state": {"method": "r²SCAN", "program": "dft", "energy_above_hull_meV_per_atom": 0, "magnetic_order": "none"}, "notes_on_the_results": {"notes": ["If it's really a metal, free electrons largely hide the infrared lines.", "A separate calculation of its harmonic spectrum, by frozen waves, found no imaginary mode at its own wavevectors."]}, "run_times": {"this_property": ["r²SCAN relaxation in a fixed cell, 3 runs (4 atoms, 15×15×15 k-mesh, 1 step): 8 to 25 s each on 4 vCPUs (Intel Xeon), summing to 45 s.", "r²SCAN DFPT Γ-point phonons with their ground state, 3 runs (4 atoms, 15×15×15 k-mesh): 2.7 to 3.2 min each on 16 vCPUs (Intel Xeon), summing to 9.0 min.", "Together these used 2.4 vCPU-hours."]}}